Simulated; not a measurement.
{"series": "exchange with a surface group, as the crystal changes (reaction: H₂(g) + Cl* → H* + HCl(g); face: (110); cover of the other sites: none; other atom's group: H)", "what_changes": "the crystal", "about": "These values are gathered from the members' own records, and the series may have further members that aren't given here. A pair of members is compared in the methods that have both. The methods disagree on it if two put it in opposite orders, each by more than any stated margin, and it's otherwise too close to tell if one is within that margin. Signs are counted likewise. A percentage is null where the mean size is within the margin. Agreement between methods doesn't show that they're right.", "quantities": [{"quantity": "the barrier from the lowest earlier minimum on the surface to the saddle, in eV"}, {"quantity": "the largest rise on the whole way from the reactants to the products, any desorption included, in eV"}, {"quantity": "the saddle's energy from the gas, in eV"}, {"quantity": "the adsorption energy, in eV", "methods_and_checks": ["Plane-wave PAW DFT on slabs in the DFT code, with no zero-point terms. A learned potential proposed the structures, r²SCAN+rVV10 converged them, and any other method is a single point on those. This sort of step hasn't been checked against measurements. Where 17 of our saddles' energies from the gas were set against experiments, mostly for small molecules on silicon and metals, r²SCAN+rVV10 was off by 0.38 eV on average (70% of their mean size), and too low in 16. On the same structures the error was 0.30 eV (55%) in rev-vdW-DF2, 0.28 eV (51%) in RPBE. RPBE has no dispersion term, so can put a state that dispersion binds, as it does a large adsorbed molecule, far too high. The methods' agreement is therefore also counted without it."], "members": [{"member": "AlAs, at a surface Al atom", "r²SCAN+rVV10": -0.15, "HSE06-D3(BJ)": -0.2, "rev-vdW-DF2": -0.1, "RPBE": 0.05, "ωB97M-V": -0.19}, {"member": "AlSb, at a surface Al atom", "note": "In its adsorbed state a bond of the surface's own has already changed.", "r²SCAN+rVV10": -0.11, "HSE06-D3(BJ)": -0.16, "rev-vdW-DF2": -0.07, "RPBE": 0.04, "ωB97M-V": -0.16}, {"member": "GaAs, at a surface Ga atom", "r²SCAN+rVV10": -0.11, "HSE06-D3(BJ)": -0.14, "rev-vdW-DF2": -0.08, "RPBE": 0.06, "ωB97M-V": -0.15}, {"member": "GaSb, at a surface Ga atom", "r²SCAN+rVV10": -0.09, "HSE06-D3(BJ)": -0.13, "rev-vdW-DF2": -0.07, "RPBE": 0.05, "ωB97M-V": -0.14}, {"member": "InAs, at a surface In atom", "note": "Its own record lists a doubt.", "r²SCAN+rVV10": -0.11, "HSE06-D3(BJ)": -0.14, "rev-vdW-DF2": -0.09, "RPBE": 0.03, "ωB97M-V": -0.14}, {"member": "InP, at a surface In atom", "note": "In its adsorbed state a bond of the surface's own has already changed.", "r²SCAN+rVV10": -0.14, "HSE06-D3(BJ)": -0.16, "rev-vdW-DF2": -0.1, "RPBE": 0.03, "ωB97M-V": -0.17}, {"member": "InSb, at a surface In atom", "r²SCAN+rVV10": -0.09, "HSE06-D3(BJ)": -0.12, "rev-vdW-DF2": -0.07, "RPBE": 0.02, "ωB97M-V": -0.13}], "agreement": {"margin": 0.03, "all methods but RPBE": {"on_each_member's_sign": {"agree": 7, "disagree": 0}, "on_each_pair's_order": {"agree": 0, "disagree": 0, "too_close_to_tell": 21}}, "all methods": {"on_each_member's_sign": {"agree": 0, "disagree": 4, "too_close_to_tell": 3}, "on_each_pair's_order": {"agree": 0, "disagree": 0, "too_close_to_tell": 21}}, "HSE06-D3(BJ) against r²SCAN+rVV10": {"on_each_member's_sign": {"agree": 7, "disagree": 0}, "on_each_pair's_order": {"agree": 6, "disagree": 0, "too_close_to_tell": 15}, "mean_difference": -0.0357, "mean_absolute_difference_as_percent_of_the_mean_size": 31.3, "mean_absolute_difference_in_changes_between_members_as_percent_of_their_mean_size": null}, "rev-vdW-DF2 against r²SCAN+rVV10": {"on_each_member's_sign": {"agree": 7, "disagree": 0}, "on_each_pair's_order": {"agree": 0, "disagree": 0, "too_close_to_tell": 21}, "mean_difference": 0.0314, "mean_absolute_difference_as_percent_of_the_mean_size": 27.5, "mean_absolute_difference_in_changes_between_members_as_percent_of_their_mean_size": null}, "ωB97M-V against r²SCAN+rVV10": {"on_each_member's_sign": {"agree": 7, "disagree": 0}, "on_each_pair's_order": {"agree": 5, "disagree": 0, "too_close_to_tell": 16}, "mean_difference": -0.04, "mean_absolute_difference_as_percent_of_the_mean_size": 35.0, "mean_absolute_difference_in_changes_between_members_as_percent_of_their_mean_size": null}, "RPBE against r²SCAN+rVV10": {"on_each_member's_sign": {"agree": 0, "disagree": 4, "too_close_to_tell": 3}, "on_each_pair's_order": {"agree": 0, "disagree": 0, "too_close_to_tell": 21}, "mean_difference": 0.154, "mean_absolute_difference_as_percent_of_the_mean_size": 135.0, "mean_absolute_difference_in_changes_between_members_as_percent_of_their_mean_size": null}}}, {"quantity": "the reaction energy, in eV", "methods_and_checks": ["Plane-wave PAW DFT on slabs in the DFT code, with no zero-point terms. A learned potential proposed the structures, r²SCAN+rVV10 converged them, and any other method is a single point on those. This sort of step hasn't been checked against measurements. Where 17 of our saddles' energies from the gas were set against experiments, mostly for small molecules on silicon and metals, r²SCAN+rVV10 was off by 0.38 eV on average (70% of their mean size), and too low in 16. On the same structures the error was 0.30 eV (55%) in rev-vdW-DF2, 0.28 eV (51%) in RPBE. RPBE has no dispersion term, so can put a state that dispersion binds, as it does a large adsorbed molecule, far too high. The methods' agreement is therefore also counted without it."], "members": [{"member": "AlAs, at a surface Al atom", "r²SCAN+rVV10": 1.6, "HSE06-D3(BJ)": 1.57, "rev-vdW-DF2": 1.52, "RPBE": 1.31, "ωB97M-V": 1.55}, {"member": "AlSb, at a surface Al atom", "r²SCAN+rVV10": 1.58, "HSE06-D3(BJ)": 1.56, "rev-vdW-DF2": 1.51, "RPBE": 1.31, "ωB97M-V": 1.54}, {"member": "GaAs, at a surface Ga atom", "r²SCAN+rVV10": 1.14, "HSE06-D3(BJ)": 1.13, "rev-vdW-DF2": 1.11, "RPBE": 0.89, "ωB97M-V": 1.09}, {"member": "GaSb, at a surface Ga atom", "r²SCAN+rVV10": 1.16, "HSE06-D3(BJ)": 1.15, "rev-vdW-DF2": 1.14, "RPBE": 0.92, "ωB97M-V": 1.1}, {"member": "InAs, at a surface In atom", "note": "Its own record lists a doubt.", "r²SCAN+rVV10": 1.29, "HSE06-D3(BJ)": 1.25, "rev-vdW-DF2": 1.24, "RPBE": 1.05, "ωB97M-V": 1.22}, {"member": "InP, at a surface In atom", "r²SCAN+rVV10": 1.25, "HSE06-D3(BJ)": 1.22, "rev-vdW-DF2": 1.19, "RPBE": 0.99, "ωB97M-V": 1.19}, {"member": "InSb, at a surface In atom", "r²SCAN+rVV10": 1.31, "HSE06-D3(BJ)": 1.28, "rev-vdW-DF2": 1.27, "RPBE": 1.08, "ωB97M-V": 1.23}], "agreement": {"margin": 0.03, "all methods but RPBE": {"on_each_member's_sign": {"agree": 7, "disagree": 0}, "on_each_pair's_order": {"agree": 17, "disagree": 0, "too_close_to_tell": 4}}, "all methods": {"on_each_member's_sign": {"agree": 7, "disagree": 0}, "on_each_pair's_order": {"agree": 17, "disagree": 0, "too_close_to_tell": 4}}, "HSE06-D3(BJ) against r²SCAN+rVV10": {"on_each_member's_sign": {"agree": 7, "disagree": 0}, "on_each_pair's_order": {"agree": 17, "disagree": 0, "too_close_to_tell": 4}, "mean_difference": -0.0243, "mean_absolute_difference_as_percent_of_the_mean_size": 1.8, "mean_absolute_difference_in_changes_between_members_as_percent_of_their_mean_size": 6.1}, "rev-vdW-DF2 against r²SCAN+rVV10": {"on_each_member's_sign": {"agree": 7, "disagree": 0}, "on_each_pair's_order": {"agree": 18, "disagree": 0, "too_close_to_tell": 3}, "mean_difference": -0.05, "mean_absolute_difference_as_percent_of_the_mean_size": 3.8, "mean_absolute_difference_in_changes_between_members_as_percent_of_their_mean_size": 12.3}, "ωB97M-V against r²SCAN+rVV10": {"on_each_member's_sign": {"agree": 7, "disagree": 0}, "on_each_pair's_order": {"agree": 17, "disagree": 0, "too_close_to_tell": 4}, "mean_difference": -0.0586, "mean_absolute_difference_as_percent_of_the_mean_size": 4.4, "mean_absolute_difference_in_changes_between_members_as_percent_of_their_mean_size": 7.5}, "RPBE against r²SCAN+rVV10": {"on_each_member's_sign": {"agree": 7, "disagree": 0}, "on_each_pair's_order": {"agree": 18, "disagree": 0, "too_close_to_tell": 3}, "mean_difference": -0.254, "mean_absolute_difference_as_percent_of_the_mean_size": 19.1, "mean_absolute_difference_in_changes_between_members_as_percent_of_their_mean_size": 11.4}}}]}